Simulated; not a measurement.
{"formula": "C8H20CdI4N2", "space_group": "P2/c", "property": "orbital make-up of the electronic states", "method": {"name": "r²SCAN+rVV10, with Löwdin's projections of the states", "program": "our DFT code", "known_error": "In our tests on 61 crystals, our DFT code and VASP agreed within 0.05 eV on a centre and 1 point on a share nine times in ten, but another choice of orbitals often changes a share by 10 to 60% of itself, and typically moves a centre by 0.1 eV, or by 0.3 for an early metal's d and 0.7 for a metal's p."}, "notes": ["Our DFT code projects the states on free atoms' orbitals, made orthogonal by Löwdin's method, and our own script averages over energy, so counts and shares are approximate.", "A shell's centre is the mean energy of the middle 80% of its filled states, over all its element's atoms, and its marks are the means around their 10% and 90% points. Its count includes its share of the bonds, so a formally empty shell has one too.", "What a shell has below the lowest energy that is counted, as in the 2s bands of N, O and F, is left out, so its count can be short.", "In our tests against measurement (in arXiv:1505.05245 and arXiv:2007.11150), r²SCAN put the d states of Zn and Cd 1.6 to 3.2 eV too high.", "Energies are from the valence-band top, and states are counted down to −12 eV, or −17 for Cd 4d. A shell may have gaps between its marks, so its centre is a mean and needn't be a level. Weight in a distant band can pull a mark far out, and the centre too.", "The shares of the highest filled and the lowest empty state are means over any states that are degenerate with them. Those within 0.3 eV can differ, since a flatter band nearby can outweigh that state.", "These states are calculated without spin–orbit coupling, which would split I 5p.", "The remaining notes are on the crystal's structure and ground state.", "In a crystal of molecules, the gap in r²SCAN+rVV10 was typically 35 to 45% narrower than by G₀W₀ in our tests.", "With spin–orbit coupling a gap in r²SCAN+rVV10 is usually too narrow, so it needn't be nearer the real one than the gap without."], "caution": "Some of these results are doubtful; see the notes after them.", "structure": {"cell": {"a": 9.66, "b": 7.709, "c": 14.503, "beta": 124.65}, "sites": [["N", "4g", 0.3614, 0.2157, 0.1283], ["H", "4g", 0.131, 0.0983, 0.0764], ["H", "4g", 0.1286, 0.3299, 0.0738], ["H", "4g", 0.224, 0.2168, 0.2036], ["H", "4g", 0.2385, 0.1061, 0.9662], ["H", "4g", 0.2516, 0.3379, 0.9723], ["H", "4g", 0.386, 0.4879, 0.1489], ["H", "4g", 0.3877, 0.0566, 0.6485], ["H", "4g", 0.434, 0.2131, 0.0155], ["H", "4g", 0.4329, 0.0549, 0.3244], ["H", "4g", 0.4345, 0.3786, 0.3255], ["Cd", "2e", 0, 0.4985, 0.25], ["C", "4g", 0.2, 0.2154, 0.1206], ["C", "4g", 0.318, 0.2175, 0.0114], ["C", "4g", 0.466, 0.3742, 0.1886], ["C", "4g", 0.4664, 0.0578, 0.1886], ["I", "4g", 0.1894, 0.281, 0.7101], ["I", "4g", 0.224, 0.275, 0.4248]], "relaxed_in": "r²SCAN+rVV10", "starting_structure": "a measured one from the Crystallography Open Database"}, "values": {"filled_shells": {"N 2p": {"electrons_per_atom": 2.4, "centre_eV": -6.85, "lower_mark_eV": -8.9, "upper_mark_eV": -4.4}, "H 1s": {"electrons_per_atom": 0.6, "centre_eV": -5.99, "lower_mark_eV": -9.7, "upper_mark_eV": -4.4}, "Cd 4d": {"electrons_per_atom": 10.0, "centre_eV": -7.49, "lower_mark_eV": -7.5, "upper_mark_eV": -7.5}, "C 2p": {"electrons_per_atom": 3.0, "centre_eV": -6.0, "lower_mark_eV": -8.8, "upper_mark_eV": -4.4}, "I 5p": {"electrons_per_atom": 5.7, "centre_eV": -0.8, "lower_mark_eV": -2.0, "upper_mark_eV": -0.3}}, "shares_within_0.3_eV_of_the_valence_band_top_percent": {"I 5p": 97, "C 2p": 1, "Cd 4d": 1, "the rest": 1}, "shares_within_0.3_eV_of_the_conduction_band_bottom_percent": {"I 5p": 28, "H 1s": 6, "C 2p": 3, "the rest": 64}, "shares_of_the_highest_filled_state_percent": {"I 5p": 97, "Cd 4d": 2, "the rest": 1}, "shares_of_the_lowest_empty_state_percent": {"I 5p": 24, "H 1s": 9, "C 2p": 2, "the rest": 65}}, "ground_state": {"method": "r²SCAN+rVV10", "program": "our DFT code", "energy_above_hull_meV_per_atom": 106, "magnetic_order": "none"}, "notes_on_the_results": {"notes": ["The rest of the states lies in shells that aren't named, such as most elements' outer s, or in no orbital, as between the atoms. At the conduction-band bottom it is so large that the named shells are a poor description. Most metals' empty p shells aren't projected on, so their neighbours' counts and shares take in part of that weight.", "The remaining notes are on the crystal's structure and ground state.", "The ground state's band edges weren't searched for again with spin–orbit coupling, so its gap with that may be too wide."]}, "run_times": {"this_property": ["Our DFT code, r²SCAN+rVV10 single point with density of states (70 atoms, 36 k-points, 240-point k-mesh for the density of states): 3.7 min on 16 vCPUs (Intel Xeon)."]}}